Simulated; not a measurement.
{"formula": "MgAg2Ge", "space_group": "P4/mmm", "property": "optical response and colour of a metal", "method": {"name": "r²SCAN", "program": "dft", "known_error": "In our tests on 21 metals, its reflectance near 633 nm missed the measured one by 4 percentage points in the median, but by 19 to 28 in copper, TiN and AuAl₂, and in an earlier test by 38 in VN."}, "notes": ["The spectrum is that of independent particles, without local fields or spin–orbit coupling. The free electrons' damping isn't calculated, but taken as 0.1 eV. The transitions between bands are smeared by 0.1 eV, and their lifetimes, which would smooth peaks and dips, are left out.", "A reflectance is a flat surface's at normal incidence, and the colour is that of its mirror reflection in daylight. They and ε are means over polarisations. The film is free-standing and has that mean ε, and the sunlight is AM1.5G. The sphere is far smaller than the wavelength, and a value for a range is a mean over photon energy. The dip is the lowest clear local minimum from 390 to 750 nm, and its place is only rough.", "r²SCAN puts the filled d bands of Ag too high, so any transitions from them begin too low, in a true metal by some tenths of an eV.", "The lowest plasmon is taken as the first energy at which ε₁ rises through zero with an ε₂ under 2, or under 5 if that zero is sharp. The strongest peak of energy loss can lie far higher. Over 8 eV ε₁ often grazes zero, so the plasmon can be many eV wide, and another zero could have counted. Its energy hasn't been tested against measurement."], "values": {"unscreened_plasma_energy_of_free_electrons_eV": 7.8, "least_unscreened_plasma_energy_over_polarisations_eV": 7.6, "polarisation_of_plasmon_and_onset": "none, as they are those of the mean ε", "lowest_plasmon_eV": 12.24, "interband_onset_eV": null, "reflectance_percent": {"450 nm": 68, "550 nm": 65, "633 nm": 62, "650 nm": 62}, "permittivity_at_633_nm": {"ε1": -7.9, "ε2": 19}, "dip_in_reflectance": {"wavelength_nm": 710, "reflectance_percent": 60}, "interband_ε2": {"0.5 eV": 42, "0.75 eV": 14, "1 eV": 6.4, "1.25 eV": 6.7, "1.5 eV": 14, "2 eV": 18, "3 eV": 9.2, "5 eV": 4.5}, "plasmonic_quality_−ε1/ε2_at_633_nm": 0.41, "colour_CIELAB": {"L*": 84, "a*": -1, "b*": -2, "C*": 3}, "sunlight_absorbed_by_an_opaque_piece_percent": 27, "daylight_through_a_10_nm_film_percent": 21, "width_of_hyperbolic_range_eV": 0.0, "absorption_of_a_small_sphere_in_water_um2_per_um3": {"400 to 700 nm": 15, "700 to 1350 nm": 5.2}, "mean_interband_ε2_from_800_to_2500_nm": 13}, "structure": {"cell": {"a": 4.113, "c": 4.151}, "sites": [["Mg", "1a", 0, 0, 0], ["Ag", "2e", 0, 0.5, 0.5], ["Ge", "1c", 0.5, 0.5, 0]], "relaxed_in": "r²SCAN", "starting_structure": "a calculated one from the Alexandria database"}, "ground_state": {"method": "r²SCAN", "program": "dft", "energy_above_hull_meV_per_atom": 100, "magnetic_order": "none"}, "notes_on_the_results": {"notes": ["The free electrons' plasma energy is 7.80 eV (7.6 across c and 8.2 along c). With the transitions between bands, the lowest plasmon lies at 12.24 eV, where the mean ε₁ rises through zero and ε₂, with the free electrons' part, is 1.1.", "Up to 8 eV, the mean ε₂ of the transitions between bands has a local peak of 20 at 2.2 eV. It is already over 1 at 0.3 eV, the lowest energy that is looked at, so no onset is given. A clear window, in which it stays under 1 just above the plasmon, is looked for only where the plasmon lies under 5 eV.", "At 633 nm, by axis, ε is −2.3 + 20i across c and −19 + 18i along c. Depending on the polarisation, it reflects 56% across c and 75% along c, a contrast of 20 points by the unrounded values.", "The absorption of a small sphere of it in water has no strong, clear peak between 0.5 and 5 eV, but rises to 117 μm² per μm³ by 5 eV. The sphere's plasmon needs ε₁ near −3.5 and a small ε₂."]}, "run_times": {"this_property": ["r²SCAN single point with independent-particle optics (4 atoms, 864 k-points, 54 bands, k·p interpolation between the k-points): 24 s on 4 vCPUs (AMD EPYC)."]}}